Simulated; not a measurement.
{"formula": "La2ZnTiO6", "space_group": "P2_1/c", "property": "Seebeck coefficient against doping and temperature", "of": {"carriers": "electrons"}, "method": {"name": "Boltzmann equation at a constant relaxation time, on r²SCAN's bands with spin–orbit coupling", "program": "The DFT code and BoltzTraP2 26.3.1"}, "notes": ["BoltzTraP2 interpolated the bands from 249 k-points that symmetry leaves distinct, and misses further points near the edges by about 1 meV.", "Each mass is that of one parabolic band with as many electrons and the same conductivity or Seebeck coefficient.", "The values without an axis are for grains of all orientations side by side. In so low a symmetry the axes are the conductivity's principal ones, which are found anew at each doping and temperature.", "While one sign of carrier conducts, the coefficient depends on how the relaxation time changes with energy, and not on its length. The second set of values has scattering in proportion to the density of states, which in doped crystals missed measurements by more, nearly always falling short, and sometimes had the wrong sign.", "Doping only moves the Fermi level in the static crystal's bands, which is crude at 10²¹ per cm³. Phonon drag and polarons are left out, and whether the crystal can be so doped or so heated isn't calculated.", "The remaining notes are on the crystal's structure and ground state.", "In a wide-gap oxide of Ti, V, Nb, Ta, Mo or W, the gap in r²SCAN is typically 0 to 15% below the measured edge of absorption, by our tests."], "caution": "Some of these results are doubtful; see the notes after them.", "values": {"net_doping_per_cm3": [1e+18, 1e+19, 1e+20, 1e+21], "seebeck_coefficient_microvolt_per_K": {"300 K": [-705, -507, -312, -141], "600 K": [-798, -599, -401, -208], "900 K": [-839, -640, -442, -245]}, "seebeck_coefficient_with_scattering_by_density_of_states_microvolt_per_K": {"300 K": [-612, -415, -222, -61], "600 K": [-725, -527, -330, -142], "900 K": [-785, -586, -388, -194]}, "seebeck_coefficient_by_axis_microvolt_per_K": {"best conducting": {"300 K": [-699, -501, -306, -129], "600 K": [-783, -584, -386, -192], "900 K": [-824, -626, -427, -230]}, "second": {"300 K": [-711, -513, -320, -153], "600 K": [-808, -610, -412, -220], "900 K": [-846, -647, -449, -251]}, "third": {"300 K": [-717, -519, -327, -168], "600 K": [-830, -631, -434, -242], "900 K": [-869, -670, -472, -275]}}, "conductivity_over_relaxation_time_1e18_per_ohm_m_s": {"300 K": [0.0062, 0.062, 0.6, 5.0], "600 K": [0.0035, 0.035, 0.35, 3.1], "900 K": [0.0023, 0.023, 0.23, 2.2]}, "conductivity_over_relaxation_time_by_axis_1e18_per_ohm_m_s": {"best conducting": {"300 K": [0.011, 0.11, 1.1, 8.8], "600 K": [0.0059, 0.059, 0.58, 5.0], "900 K": [0.0036, 0.036, 0.36, 3.3]}, "second": {"300 K": [0.005, 0.05, 0.49, 4.1], "600 K": [0.0031, 0.031, 0.31, 2.8], "900 K": [0.0021, 0.021, 0.21, 2.0]}, "third": {"300 K": [0.0024, 0.024, 0.23, 2.0], "600 K": [0.0017, 0.017, 0.17, 1.5], "900 K": [0.0013, 0.013, 0.13, 1.2]}}, "fermi_level_above_the_conduction_band_bottom_eV": {"300 K": [-0.15, -0.08, -0.02, 0.05], "600 K": [-0.37, -0.25, -0.13, 0.0], "900 K": [-0.62, -0.44, -0.26, -0.07]}, "conductivity_mass_in_electron_masses": {"300 K": [4.6, 4.6, 4.7, 5.7], "600 K": [7.9, 8.0, 8.1, 9.0], "900 K": [12, 12, 12, 13]}, "seebeck_mass_in_electron_masses": {"300 K": [5.1, 5.1, 5.2, 5.6], "600 K": [5.3, 5.3, 5.3, 5.2], "900 K": [4.8, 4.8, 4.8, 4.7]}, "highest_power_factor_over_relaxation_time_1e10_W_per_m_K2_s": {"300 K": 10, "600 K": 14, "900 K": 13}, "doping_at_that_power_factor_per_cm3": {"300 K": 8e+20, "600 K": 1e+21, "900 K": 1e+21}, "seebeck_coefficient_at_that_power_factor_microvolt_per_K": {"300 K": -159, "600 K": -208, "900 K": -245}, "gap_of_these_bands_eV": 3.36}, "structure": {"cell": {"a": 5.568, "b": 5.629, "c": 9.651, "beta": 125.17}, "sites": [["La", "4e", 0.2572, 0.0387, 0.7492], ["Zn", "2a", 0, 0, 0], ["Ti", "2d", 0.5, 0, 0.5], ["O", "4e", 0.1773, 0.0205, 0.2588], ["O", "4e", 0.2628, 0.7023, 0.0421], ["O", "4e", 0.3433, 0.2192, 0.0446]], "relaxed_in": "r²SCAN", "starting_structure": "a measured one from the Crystallography Open Database"}, "ground_state": {"method": "r²SCAN", "program": "dft", "energy_above_hull_meV_per_atom": 0, "magnetic_order": "none"}, "notes_on_the_results": {"notes": ["The bands have a gap of 3.36 eV, against a gap of 3.36 eV without spin–orbit coupling. r²SCAN puts empty f bands too low and filled ones too high, so these results would be unreliable if the narrow f bands of La lay near a band edge, which this calculation doesn't tell.", "Within 0.3 eV of their bottom, the conduction bands have minima at Γ (one valley), at the zone-boundary point k = (0.5, 0, 0) (one valley, 0.08 eV higher), at the zone-boundary point k = (0.5, 0.5, −0.5) (one valley, 0.10 eV higher), at the zone-boundary point k = (0.5, 0, 0) (one valley, 0.16 eV higher) and further off at other points. Here k is in the reciprocal axes of the conventional cell. Valleys with a barrier of under 15 meV between them count as one.", "The highest power factor is sought among the dopings of 10¹⁷ to 10²¹ per cm³ that give the coefficient the carriers' own sign, and leave the Fermi level within 0.5 eV of the gap. At 600 and 900 K it is still rising at one of those limits."], "on_the_method": {"known_error": "In our only tests with gaps over 1 eV in r²SCAN, on three oxides and TiCoSb, whose gaps reach 2.2 eV, it fell short of all 14 measured coefficients, typically by a third."}}, "run_times": {"this_property": ["r²SCAN+SOC single point with band energies, 4 runs (20 atoms, 36 k-points): from 24 s (bands at 20 k-points) to 81 s (bands at 109 k-points) on 16 vCPUs (AMD EPYC), summing to 3.3 min.", "BoltzTraP2, band interpolation and Boltzmann transport (20 atoms, 17 bands, 249 irreducible k-points): 6 s on 4 vCPUs (AMD EPYC).", "BoltzTraP2, band interpolation and search for valleys (20 atoms, 17 bands, 249 irreducible k-points): 3 s on 4 vCPUs (AMD EPYC).", "Together these used 54 vCPU-minutes."]}}